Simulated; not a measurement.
{"formula": "Ca3In12Ga", "space_group": "P4/mmm", "property": "Bader charges", "method": {"name": "r²SCAN, with Bader's analysis of the density", "program": "our DFT code", "known_error": "In our tests on over 100 crystals, our DFT code's and VASP's mean charges of an element differed by 0.01 e in the median, and by about 0.3 e at most, in perchlorates, where our DFT code's match a calculation with all the electrons."}, "notes": ["Sites are numbered by element in the order of the structure's list, and are given only where an element's atoms differ by 0.05 e or more.", "A Bader charge is not an oxidation state: in a salt it's usually smaller, and in an alloy it also counts how the atoms share the space.", "Our own script averages the atoms' charges, and gives any maximum of the density on a bond between two like atoms of a non-metal or metalloid to those atoms.", "Electrons between the atoms, as in an electride, count as an atom's unless the density has a maximum there."], "values": {"mean_charges_e": {"Ca": 1.3, "In": -0.31, "Ga": -0.14}, "charges_of_unlike_sites_e": {"In1": -0.4, "In2": -0.03, "In3": -0.46, "In4": -0.43, "In5": -0.17}, "mean_basin_volumes_Å3": {"Ca": 14.6, "In": 28.3, "Ga": 22.4}}, "structure": {"cell": {"a": 4.65, "c": 18.787}, "sites": [["Ca", "1a", 0, 0, 0], ["Ca", "2g", 0, 0, 0.2536], ["In", "1c", 0.5, 0.5, 0], ["In", "1d", 0.5, 0.5, 0.5], ["In", "2h", 0.5, 0.5, 0.2465], ["In", "4i", 0, 0.5, 0.1263], ["In", "4i", 0, 0.5, 0.3813], ["Ga", "1b", 0, 0, 0.5]], "relaxed_in": "r²SCAN", "starting_structure": "a calculated one from the Alexandria database"}, "ground_state": {"method": "r²SCAN", "program": "our DFT code", "energy_above_hull_meV_per_atom": 60, "magnetic_order": "none"}, "run_times": {"this_property": ["Our DFT code, r²SCAN single point with Bader charges (16 atoms, 600 k-points): 24 s on 16 vCPUs (AMD EPYC)."]}}